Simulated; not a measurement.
{"formula": "AgAl3As2Se2", "space_group": "P-4m2", "property": "point defect", "of": {"defect": "Ag vacancy"}, "method": {"name": "HSE06 supercell at one k-point, with the atoms held where r²SCAN left them after a search in PBEsol, and corrected for its size", "program": "VASP 6.6.1, with our DFT code for the band gap and the permittivities, and pydefect 0.10.1 for the correction", "known_error": "This sort of defect wasn't checked systematically, but donors' levels deeper than 0.1 eV were 0.3 eV from measured ones on average, and anion vacancies' 0.5 eV."}, "notes": ["Charges from +1 to −1 were calculated, in a supercell of 64 atoms whose images lie 11.3 Å apart. There, at one mean-value k-point, away from Γ, VASP relaxed six defect structures with PBEsol, and then, with r²SCAN, the best at each charge that the defect held. A relaxation stops, often at its first step in the second functional, once it is predicted to gain under 4 meV more in the first or 8 meV in the second, and that gain is counted. One that runs out of steps may have up to 50 meV left. The size correction (after Kumagai and Oba) uses a static permittivity of 8.9 to 9.4 by axis.", "The remaining notes are on the crystal's structure and ground state.", "r²SCAN puts Cu's and Ag's filled d levels too high, so such a compound's gap is typically 0.6 to 1.1 eV too narrow, and can close."], "caution": "Some of these results are doubtful; see the notes after them.", "structure": {"cell": {"a": 3.989, "c": 11.963}, "sites": [["Ag", "1a", 0, 0, 0], ["Al", "1d", 0, 0, 0.5], ["Al", "2f", 0.5, 0.5, 0.2622], ["As", "2g", 0, 0.5, 0.3806], ["Se", "2g", 0, 0.5, 0.8536]], "relaxed_in": "r²SCAN", "starting_structure": "a calculated one, made by putting other elements into a structure from the Materials Project or the Crystallography Open Database and relaxing it with the learned potential PET-OMat"}, "values": {"host_band_gap_eV": 2.06, "stable_charges": [0, -1], "further_charges_may_be_stable": true, "transition_levels": [{"charges": "0/-1", "above_valence_band_eV": null, "below_conduction_band_eV": null}]}, "ground_state": {"method": "r²SCAN", "program": "our DFT code", "energy_above_hull_meV_per_atom": 18, "magnetic_order": "none"}, "notes_on_the_results": {"notes": ["VASP then ran HSE06 on two of the defect's structures and on the perfect cell, with the atoms held. Those are the states that were stable in r²SCAN or might become so, and the hybrid hasn't tested any other charge. The valence-band top is the perfect cell's highest level, moved by r²SCAN's step from its k-point to the true top, and the gap of 2.1 eV is HSE06's by our DFT code.", "As the Fermi level rises through the gap, the defect's charge goes from 0 to −1. (0/−1) isn't settled: at a charge of 0, the search for a trapped hole found only one that has at most a quarter of its orbital on any one atom, and whose depth this method can't give. Such a carrier can still be a small polaron that one atom shares with its neighbours. By r²SCAN or r²SCAN+rVV10, with the self-interaction taken out, most that we examined had over two thirds of their orbital on seven atoms. It isn't known whether the defect can turn positive.", "Counting from the valence-band top, the study from r²SCAN's energies, in the same gap, has (0/−1) not settled.", "At a charge of −1, its 4 nearest Se (at first 2.65 Å away) move about 0.15 Å inwards.", "In HSE06 some of the charge is in a band at a charge of 0, so that state is left out.", "These further numbers aren't settled. A state at a charge of 0 isn't counted, since some of the charge is in a band. If it is counted, then by HSE06's own states, at 0 and −1, (0/−1) lies 0.20 eV above the valence-band top. The energy of a hole in a wide orbital depends on the cell. At its one k-point, the perfect crystal's highest filled level lies 0.07 eV below the valence-band top, and the hole gains up to 0.09 eV by exchange with itself."]}, "run_times": {"this_property": ["Our DFT code, r²SCAN single point (8 atoms, 50 k-points): 8 s on 4 vCPUs (AMD EPYC).", "Our DFT code, HSE06 single point with band energies (8 atoms, 50 k-points, bands at 2 k-points): 29 s on 16 vCPUs (AMD EPYC).", "Our DFT code, r²SCAN single point with band energies (8 atoms, 150 k-points, bands at 4 k-points): 11 s on 4 vCPUs (AMD EPYC).", "Our DFT code, r²SCAN DFPT Γ-point phonons, permittivity and Born charges with their ground state (8 atoms, 100 k-points, further k-points of its own for the field's response): 30 s on 16 vCPUs (AMD EPYC).", "pydefect, finite-size charge corrections, 10 runs: 2 to 5 s each on 4 vCPUs, summing to 27 s.", "Its runs, timed or not, include those on the perfect crystal, and the semilocal search for the defect's structures."]}}